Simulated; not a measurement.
{"formula": "TlGeVI6", "space_group": "P312", "property": "altermagnetism and spin splitting", "method": {"name": "r²SCAN+U+rVV10 (U = 1 eV on V)", "program": "dft", "known_error": "Its classing of a given order agreed with a second analysis for all 137 antiferromagnets in our tests, so it is as sure as the calculated order and structure."}, "notes": ["The values leave out spin–orbit coupling.", "The remaining notes are on the crystal's structure and ground state.", "In our tests on five chlorides and bromides, the gap in r²SCAN with a U was up to 1.5 eV too narrow.", "r²SCAN+U+rVV10 can choose the wrong magnetic order, or give one to a crystal that really has none."], "caution": "The crystal's structure or ground state is in some doubt; see the notes after the results.", "structure": {"cell": {"a": 7.356, "c": 7.347}, "sites": [["Tl", "1a", 0, 0, 0], ["Ge", "1d", "1/3", "2/3", 0.5], ["V", "1f", "2/3", "1/3", 0.5], ["I", "6l", 0.3699, 0.0074, 0.278]], "relaxed_in": "r²SCAN+U+rVV10 (U = 1 eV on V)", "starting_structure": "a calculated one from the Alexandria database"}, "values": {"is_altermagnet": false, "largest_spin_moment_within_a_sphere_μB": 2.47}, "ground_state": {"method": "r²SCAN+U+rVV10", "program": "dft", "energy_above_hull_meV_per_atom": 74, "magnetic_order": "antiferromagnetic"}, "notes_on_the_results": {"notes": ["In the calculated order, spins are opposed in 1/4 of the V–V pairs at 7.35 Å and in all at 10.40 Å. The real crystal's pattern can be another.", "It isn't an altermagnet, since a translation takes one spin's atoms to the other's, which makes the two spins' bands the same at every k-point. None of the orders that were searched is one.", "The remaining notes are on the crystal's structure and ground state.", "The ground state's band edges weren't searched for again with spin–orbit coupling, so its gap with that may be too wide."]}}